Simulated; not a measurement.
{"formula": "LaScZnAl", "space_group": "F-43m", "property": "plasma frequency and Fermi velocity", "method": {"name": "r²SCAN", "program": "The DFT code and BoltzTraP2 26.3.1", "known_error": "In our tests on 28 metals, its plasma frequencies missed the measured ones by 13% in the median and were mostly too high, most of all in the magnets Fe and FeSn, at 1.7 and 2.6 times the measured."}, "notes": ["BoltzTraP2 interpolated the bands from 511 irreducible k-points. The sums over the Fermi surface are at 300 K, without spin–orbit coupling. The plasma frequency is Drude's, unscreened. All electrons are taken to have one mean free path λ, which isn't calculated. Correlations that make electrons heavier are left out."], "values": {"plasma_frequency_eV": 3.31, "rms_fermi_velocity_1e5_m_per_s": 3.8, "resistivity_times_mean_free_path_1e-16_ohm_m2": 18.5}, "structure": {"cell": {"a": 7.186}, "sites": [["La", "4a", 0, 0, 0], ["Sc", "4b", 0.5, 0.5, 0.5], ["Zn", "4c", 0.25, 0.25, 0.25], ["Al", "4d", 0.75, 0.75, 0.75]], "relaxed_in": "r²SCAN", "starting_structure": "a calculated one from the Alexandria database"}, "ground_state": {"method": "r²SCAN", "program": "dft", "energy_above_hull_meV_per_atom": 96, "magnetic_order": "none"}, "notes_on_the_results": {"notes": ["On their own k-mesh, these sums have 0.67 states per eV and atom at the Fermi level."]}, "run_times": {"this_property": ["r²SCAN single point with band energies, 7 runs (4 atoms, 8×8×8 k-mesh): from 9 s (bands at 35 k-points) to 23 s (bands at 320 k-points) on 4 vCPUs (AMD EPYC), summing to 1.8 min.", "BoltzTraP2, band interpolation and Boltzmann transport, 4 runs (4 atoms): from 4 s (3 bands, 35 irreducible k-points) to 8 s (4 bands, 511 irreducible k-points) on 4 vCPUs (AMD EPYC), summing to 21 s.", "Together these used 8.5 vCPU-minutes."]}}